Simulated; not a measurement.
{"material": "ZrO2 with Ce on 6.25% of the cation sites, as a (001) film at +2% biaxial strain", "series": ["Fluorite oxides with 2 Ce on cation sites, in a cell of 32 formula units, as a (001) film at +2% strain: the host changes", "ZrO2 with 2 X on cation sites, in a cell of 32 formula units, as a (001) film at +2% strain: the element X changes", "ZrO2 with 2 Ce on cation sites, in a cell of 32 formula units, as a (001) film: the strain changes", "ZrO2 with n Ce on cation sites, in a cell of 32 formula units, as a (001) film at +2% strain: the number n changes"], "method": "Plane-wave PAW DFT in our DFT code, with static nuclei, in a neutral periodic cell of 32 formula units, Zr30Ce2O64. Structures were searched with the learned potential PET-MAD, which also proposed the steps, and relaxed on r²SCAN+rVV10's forces at the k-point (¼, ¼, ¼). Values in r²SCAN, PBEsol and LDA are each relaxed again in that functional, on its own lattice, and HSE06's are single points on the r²SCAN+rVV10 structures. Energies, gaps and charges are taken on four k-points that include Γ, after a search for lower electronic states, which also tries spin in the main method, and in the others if the gap is narrow. A gap is between the last filled and the first empty level there, a defect's included. The smooth cutoff is centred at 570 eV, or 510 eV in HSE06. The film is a bulk cell with no surfaces, whose plane is held at this strain from the same composition's stress-free polar phase (positive is tensile). It can stretch and shear out of that plane. The polar phase's long axis is a, its polar and spacer layers alternate along b, and its polar axis is c. Space groups are those of the pure oxides. The starting state was tested for a plateau by relaxing its atoms further, towards 0.001 eV/Å, and then its cell if they moved, and any fall of over 0.5 meV per formula unit was kept. The reversed states and any minimum on a route weren't tested so. The cations are in one fixed quasi-random arrangement. Coordinations are Hoppe's effective ones, with their weighted bond lengths. The dopants' and vacancies' sites aren't searched again in the reversed state, so it can differ in energy. Uniform reversal is a climbing elastic band on which the rows of anions along c are held in step, as is the ions' net shift along a and b. The atoms are otherwise free. A barrier is its top over the starting state. That top wasn't tested for a second unstable direction, so a lower way may lie beside it. The polarisation is half the charge that a reversal moves along c, by Berry phases. Those phases, and the images' and the reversed state's energies, are at (¼, ¼, ¼). The steepest slope is the field along c at which the band's own path would run downhill throughout. Nothing is relaxed in a field, so it only estimates the intrinsic coercive field. Real films switch by nuclei and moving walls, at lower fields. The free path holds no atoms, and its barrier depends on the cell's size. It was searched with PET-MAD, on which its way between the saddles rests. The other methods have only the saddle that is highest in the main one.", "known_errors": ["The checks against measurements give mean differences, for r²SCAN+rVV10 unless another method is named. Our marks were set beforehand. A value's is in brackets, and changes between compositions or stresses have to be within 50% of their size, with 80% going the right way.", "The polarisation by the tetragonal route, against spontaneous ones inferred from Y-doped HfO2 films: 12% off on 3 values (mark 20%). This met our marks.", "That polarisation, against √3 times the remanent one of (111) HfO2 films with Ce, Y or Zr: 2.1 times as large on 5 values (mark 20%); the changes are 46% off; 2 of 2 go the right way. This missed our marks. A remanent value counts only the part of a film that is polar and switches.", "The steepest slope of a uniform reversal's energy against its polarisation, on the route where it's least, against the coercive fields along c of (111) HfO2 films with Ce, Y or Zr: 7.7 times as large on 5 values (mark 50%). This missed our marks. Films switch by nuclei and moving walls.", "Barriers have no measured values. Other dopants weren't checked, nor the effects of vacancies or strain.", "VASP's r²SCAN+rVV10 differs by 4% on 22 barriers (of 74 meV per formula unit on average).", "In undoped crystals, on 24 barriers (of 106 meV per formula unit on average), the differences from the RPA are 5% for r²SCAN+rVV10, 7% for r²SCAN, 5% for PBEsol, 9% for LDA and 12% for HSE06.", "The free path is searched twice, the second time harder, and the lower sound one is kept. ", "Our DFT code warns that the Berry phases' mesh is coarse, but 2×2×4 k-points changed 15 polarisations by 0.3% at most.", "Another quasi-random arrangement of the dopants changed 48 uniform barriers by 11% on average, and 37 meV per formula unit at most."], "doubts": ["Some of these results are doubtful; see the notes after them."], "starting_state": {"r²SCAN+rVV10": {"a_b_c_A": [5.394, 5.189, 5.05], "angles_deg": [89.7, 90.0, 90.0], "volume_per_cation_site_A3": 35.34, "by_element": {"Ce": {"coordination": 6.7, "bond_A": 2.282, "bader_charge_e": 2.42}, "Zr": {"coordination": 6.6, "bond_A": 2.158, "bader_charge_e": 2.69}, "O": {"coordination": 3.3, "bond_A": 2.164, "bader_charge_e": -1.34}}, "mean_anion_shifts_from_fluorite_A": {"tetragonal_along_a": 0.378, "polar_along_c": 0.253, "antipolar_along_c": 0.256}, "mean_stress_in_the_plane_GPa": 7.7}, "gap_eV": {"r²SCAN+rVV10": 2.27, "HSE06": 3.85}}, "uniform_reversal": {"by the tetragonal structure": {"motion": "The threefold oxygens go back through their fluorite sites, and the same layers end polar.", "barrier_meV_per_formula_unit": {"r²SCAN+rVV10": 33.5, "PBEsol": 34.8, "HSE06": 33.8}, "polarisation_uC_per_cm2": {"r²SCAN+rVV10": 43.0, "r²SCAN": 40.0, "PBEsol": 43.9, "LDA": 47.5}, "steepest_slope_as_a_field_there_and_back_MV_per_cm": {"r²SCAN+rVV10": [7.7, 7.8], "PBEsol": [7.8, 7.9]}, "reversed_state's_energy_meV_per_formula_unit": {"r²SCAN+rVV10": 2.7, "r²SCAN": 2.7, "PBEsol": 2.4, "LDA": 2.5}, "no_field": "In r²SCAN and LDA the band takes another way, or is too irregular for one.", "r²SCAN+rVV10": {"tetragonal_minimum": "none, so the band may pass by other structures", "anions'_mean_travel_against_the_cations_A": 0.507, "effective_charge_of_an_anion_over_that_travel_e": -1.87, "images": {"charge_switched_uC_per_cm2": [0.0, 7.1, 14.9, 24.2, 36.3, 36.4, 43.2, 50.9, 57.2, 65.8, 72.8, 79.4, 86.0], "energy_meV_per_formula_unit": [0.0, 5.4, 18.2, 29.4, 30.9, 30.6, 30.5, 32.3, 33.4, 28.5, 17.9, 7.3, 2.7], "largest_force_left_eV_per_A": 0.04}}, "top": {"r²SCAN+rVV10": {"a_b_c_A": [5.394, 5.189, 5.063], "angles_deg": [90.3, 90.0, 90.0], "volume_per_cation_site_A3": 35.43, "by_element": {"Ce": {"coordination": 6.9, "bond_A": 2.292, "bader_charge_e": 2.42}, "Zr": {"coordination": 5.9, "bond_A": 2.136, "bader_charge_e": 2.69}, "O": {"coordination": 3.0, "bond_A": 2.144, "bader_charge_e": -1.34}}, "mean_anion_shifts_from_fluorite_A": {"tetragonal_along_a": 0.34, "polar_along_c": -0.079, "antipolar_along_c": -0.074}, "mean_stress_in_the_plane_GPa": 7.3}, "gap_eV": {"r²SCAN+rVV10": 2.56, "HSE06": 4.09}}}, "with the layers changing roles": {"motion": "The spacer layers turn polar as the polar ones turn into spacers. Halfway is the Pbcn structure, or the tetragonal one where the antipolar shift vanishes.", "barrier_meV_per_formula_unit": {"r²SCAN+rVV10": 30.9, "LDA": 34.5, "HSE06": 32.1}, "polarisation_uC_per_cm2": {"r²SCAN+rVV10": 42.9, "r²SCAN": 39.9, "PBEsol": 43.8, "LDA": 47.4}, "reversed_state's_energy_meV_per_formula_unit": {"r²SCAN+rVV10": 0.0, "r²SCAN": 0.0, "PBEsol": 0.0, "LDA": 0.0}, "no_field": "In r²SCAN+rVV10, r²SCAN, PBEsol and LDA the band takes another way, or is too irregular for one.", "antipolar_shift_near_halfway_A": {"r²SCAN+rVV10": 0.09, "r²SCAN": 0.07, "PBEsol": 0.2, "LDA": 0.22}, "r²SCAN+rVV10": {"note": "A structure on the way lies below both polar states, so they're only metastable against it.", "anions'_mean_travel_against_the_cations_A": 0.506, "effective_charge_of_an_anion_over_that_travel_e": -1.87, "images": {"charge_switched_uC_per_cm2": [0.0, 2.3, 7.0, 22.5, 46.8, 42.8, 41.9, 45.7, 43.9, 45.2, 45.3, 43.2, 56.5, 70.4, 79.0, 85.8], "energy_meV_per_formula_unit": [0.0, 1.0, 6.2, 17.5, -29.0, 25.3, 30.6, 30.3, 30.6, 30.8, 30.8, 17.9, -6.7, 18.8, 6.7, 0.0], "largest_force_left_eV_per_A": 0.07}}, "top": {"r²SCAN+rVV10": {"a_b_c_A": [5.394, 5.189, 5.063], "angles_deg": [90.0, 91.8, 90.0], "volume_per_cation_site_A3": 35.42, "by_element": {"Ce": {"coordination": 7.0, "bond_A": 2.298, "bader_charge_e": 2.42}, "Zr": {"coordination": 5.8, "bond_A": 2.136, "bader_charge_e": 2.69}, "O": {"coordination": 2.9, "bond_A": 2.144, "bader_charge_e": -1.34}}, "mean_anion_shifts_from_fluorite_A": {"tetragonal_along_a": 0.333, "polar_along_c": -0.013, "antipolar_along_c": 0.035}, "mean_stress_in_the_plane_GPa": 7.5}, "gap_eV": {"r²SCAN+rVV10": 2.56, "HSE06": 4.08}}}, "across the cation planes": {"motion": "The threefold oxygens go on through a plane of cations, by the Pbcm structure. That moves charge the opposite way to the other two routes.", "barrier_meV_per_formula_unit": {"r²SCAN+rVV10": 137.6, "r²SCAN": 157.5, "PBEsol": 140.9, "LDA": 127.7, "HSE06": 181.2}, "polarisation_uC_per_cm2": {"r²SCAN+rVV10": 71.6, "r²SCAN": 74.0, "PBEsol": 71.3, "LDA": 69.4}, "steepest_slope_as_a_field_there_and_back_MV_per_cm": {"r²SCAN+rVV10": [13.1, 13.1], "r²SCAN": [14.3, 14.3], "PBEsol": [13.7, 13.6], "LDA": [13.1, 13.1]}, "reversed_state's_energy_meV_per_formula_unit": {"r²SCAN+rVV10": -0.1, "r²SCAN": -0.1, "PBEsol": -0.1, "LDA": -0.1}, "r²SCAN+rVV10": {"anions'_mean_travel_against_the_cations_A": 0.756, "effective_charge_of_an_anion_over_that_travel_e": -2.09, "images": {"charge_switched_uC_per_cm2": [0.0, 8.5, 18.9, 33.0, 51.0, 71.6, 92.3, 110.4, 124.4, 134.7, 143.2], "energy_meV_per_formula_unit": [0.0, 7.4, 30.8, 70.6, 116.0, 137.4, 115.6, 70.1, 30.7, 7.3, -0.1], "largest_force_left_eV_per_A": 0.03}}, "top": {"r²SCAN+rVV10": {"a_b_c_A": [5.394, 5.189, 4.874], "volume_per_cation_site_A3": 34.11, "by_element": {"Ce": {"coordination": 6.8, "bond_A": 2.295, "bader_charge_e": 2.4}, "Zr": {"coordination": 6.3, "bond_A": 2.16, "bader_charge_e": 2.68}, "O": {"coordination": 3.1, "bond_A": 2.155, "bader_charge_e": -1.33}}, "mean_anion_shifts_from_fluorite_A": {"tetragonal_along_a": 0.374, "polar_along_c": 0.609, "antipolar_along_c": 0.609}, "mean_stress_in_the_plane_GPa": 9.1}, "gap_eV": {"r²SCAN+rVV10": 2.03, "HSE06": 3.61}}}}, "easiest_uniform_route": {"r²SCAN+rVV10": "with the layers changing roles", "HSE06": "with the layers changing roles or by the tetragonal structure (within 2 meV)"}, "lowest_free_path_found": {"search": "PET-MAD relaxed 14 paths, towards 3 reversed states. The one that was kept, by its r²SCAN+rVV10 top, began as the route with the layers changing roles, taken as a moving front. It has 4 high summits in PET-MAD, of which r²SCAN+rVV10 refined 2.", "barrier_meV_per_formula_unit": {"r²SCAN+rVV10": 16.4, "r²SCAN": 9.6, "PBEsol": 14.4, "LDA": 22.9, "HSE06": 3.7}, "PET-MAD": {"deepest_well_on_the_way_under_both_polar_states_meV_per_formula_unit": 50}, "r²SCAN+rVV10": {"barrier_eV_per_cell": 0.52, "barrier_over_the_lowest_uniform_one": 0.53, "rows_of_oxygen_at_the_top": {"under a fifth of the way": 14, "on their way": 2, "over four fifths of the way": 0}}, "top": {"r²SCAN+rVV10": {"a_b_c_A": [5.394, 5.189, 5.088], "angles_deg": [89.6, 87.5, 90.0], "volume_per_cation_site_A3": 35.57, "by_element": {"Ce": {"coordination": 6.7, "bond_A": 2.282, "bader_charge_e": 2.42}, "Zr": {"coordination": 6.3, "bond_A": 2.138, "bader_charge_e": 2.69}, "O": {"coordination": 3.2, "bond_A": 2.147, "bader_charge_e": -1.34}}, "mean_anion_shifts_from_fluorite_A": {"tetragonal_along_a": 0.389, "polar_along_c": 0.179, "antipolar_along_c": 0.238}, "mean_stress_in_the_plane_GPa": 4.9}, "gap_eV": {"r²SCAN+rVV10": 2.35, "HSE06": 3.93}}}, "changes": {"from": "ZrO2 with Ce on 6.25% of the cation sites, as a (001) film at 0% biaxial strain", "the barrier to uniform reversal by the tetragonal structure, in meV per formula unit": {"r²SCAN+rVV10": -1.0, "PBEsol": 1.6, "HSE06": 0.2, "methods_agree_on_the_sign": "too close to tell among these, but there is no value in r²SCAN and LDA"}, "the barrier to uniform reversal with the layers changing roles, in meV per formula unit": {"r²SCAN+rVV10": -2.7, "HSE06": -0.5, "methods_agree_on_the_sign": "too close to tell among these, but there is no value in r²SCAN, PBEsol and LDA"}, "the barrier to uniform reversal across the cation planes, in meV per formula unit": {"r²SCAN+rVV10": 5.6, "r²SCAN": 12.0, "PBEsol": 3.4, "LDA": -6.5, "HSE06": 14.7, "methods_agree_on_the_sign": "no"}, "the barrier on the lowest free path found, in meV per formula unit": {"r²SCAN+rVV10": -15.9, "r²SCAN": -22.1, "PBEsol": -16.7, "LDA": -4.7, "HSE06": -27.8, "methods_agree_on_the_sign": "yes"}, "the polarisation that reverses by the tetragonal structure, in μC/cm²": {"r²SCAN+rVV10": -7.9, "r²SCAN": -8.8, "PBEsol": -7.5, "LDA": -5.6, "methods_agree_on_the_sign": "yes"}, "the polarisation that reverses across the cation planes, in μC/cm²": {"r²SCAN+rVV10": 3.3, "r²SCAN": 4.2, "PBEsol": 2.9, "LDA": 0.9, "methods_agree_on_the_sign": "yes"}}, "r²SCAN+rVV10_structure_at_the_top_with_the_layers_changing_roles": {"cell_A": [[10.789, 0.0, 0.0], [0.0, 10.379, 0.0], [-0.323, -0.006, 10.121]], "fractional_positions": {"Ce": "0.9996 0.0053 0.0164; 0.2512 0.4990 0.2649", "Zr": "0.0029 0.0095 0.5137; 0.9976 0.2616 0.2706; 0.9971 0.2610 0.7653; 0.9993 0.5087 0.0127; 0.0024 0.5081 0.5148; 0.9969 0.7562 0.2673; 0.9983 0.7568 0.7615; 0.2523 0.9960 0.2667; 0.2480 0.9997 0.7654; 0.2508 0.2461 0.0108; 0.2542 0.2455 0.5141; 0.2479 0.4985 0.7659; 0.2516 0.7502 0.0142; 0.2531 0.7509 0.5179; 0.5044 0.0019 0.0188; 0.5050 0.0047 0.5195; 0.4981 0.2512 0.2677; 0.4963 0.2536 0.7707; 0.5038 0.5005 0.0191; 0.5045 0.5057 0.5199; 0.4991 0.7552 0.2709; 0.4946 0.7544 0.7729; 0.7475 0.9946 0.2712; 0.7439 0.9892 0.7702; 0.7524 0.2454 0.0215; 0.7516 0.2432 0.5197; 0.7462 0.4935 0.2715; 0.7440 0.4902 0.7705; 0.7517 0.7414 0.0177; 0.7528 0.7425 0.5179", "O": "0.1619 0.1258 0.1384; 0.0937 0.1264 0.3851; 0.1601 0.1245 0.6338; 0.1019 0.1351 0.8822; 0.0903 0.3769 0.1421; 0.1467 0.3725 0.4008; 0.0897 0.3867 0.6499; 0.1563 0.3826 0.8971; 0.1505 0.6279 0.1284; 0.0963 0.6303 0.3899; 0.1587 0.6285 0.6375; 0.0896 0.6271 0.8831; 0.1017 0.8746 0.1527; 0.1596 0.8814 0.3997; 0.0917 0.8829 0.6458; 0.1538 0.8774 0.8921; 0.4093 0.1196 0.1407; 0.3459 0.1308 0.3858; 0.4086 0.1271 0.6374; 0.3463 0.1297 0.8857; 0.3527 0.3644 0.1385; 0.4074 0.3761 0.3954; 0.3395 0.3731 0.6439; 0.4047 0.3806 0.8898; 0.4085 0.6253 0.1385; 0.3549 0.6379 0.3942; 0.4092 0.6249 0.6426; 0.3416 0.6312 0.8871; 0.3455 0.8692 0.1466; 0.4083 0.8832 0.3922; 0.3431 0.8744 0.6467; 0.4019 0.8783 0.8956; 0.6570 0.1193 0.1390; 0.5958 0.1210 0.3889; 0.6592 0.1175 0.6382; 0.5929 0.1207 0.8883; 0.5958 0.3717 0.1439; 0.6550 0.3698 0.3938; 0.5910 0.3722 0.6442; 0.6521 0.3697 0.8943; 0.6578 0.6184 0.1386; 0.5976 0.6214 0.3889; 0.6595 0.6170 0.6372; 0.5921 0.6214 0.8894; 0.5946 0.8727 0.1441; 0.6563 0.8699 0.3931; 0.5911 0.8721 0.6448; 0.6501 0.8694 0.8944; 0.9003 0.1388 0.1443; 0.8438 0.1239 0.3929; 0.9112 0.1333 0.6370; 0.8404 0.1228 0.8889; 0.8420 0.3805 0.1437; 0.9021 0.3790 0.3953; 0.8405 0.3745 0.6456; 0.9034 0.3718 0.8961; 0.9075 0.6341 0.1354; 0.8464 0.6267 0.3870; 0.9081 0.6319 0.6347; 0.8404 0.6157 0.8923; 0.8429 0.8750 0.1451; 0.9073 0.8778 0.3931; 0.8403 0.8762 0.6413; 0.8944 0.8645 0.8889"}}, "notes_on_the_results": {"doubts": ["In r²SCAN the band by the tetragonal structure falls into another phase, and has its top between two forms of that, so its top (21.2 meV per formula unit) isn't counted as this route's barrier.", "In LDA the band by the tetragonal structure settled on another way than in r²SCAN+rVV10, so its top (35.7 meV per formula unit) isn't counted as this route's barrier.", "In r²SCAN the band with the layers changing roles falls into another phase, and has its top between two forms of that, so its top (30.6 meV per formula unit) isn't counted as this route's barrier.", "In PBEsol the band with the layers changing roles doubles back, so its top (34.3 meV per formula unit) isn't counted as this route's barrier.", "In r²SCAN+rVV10 the band with the layers changing roles turns sharply at its highest image, which thus wasn't climbing when the band ended. So that barrier is only that image's height, and may be no saddle's.", "In PET-MAD the free path passes through a structure 50 meV per formula unit below both polar states. The barrier that is given counts from the start, and the climb out of that structure is larger.", "On the free path HSE06 has only a point at the r²SCAN+rVV10 top, and is much lower there. Its own top may lie elsewhere on that path and be higher."]}, "run_times": ["tighter r²SCAN+rVV10 relaxations of the phases in our DFT code, 6 runs (96 atoms): 52 to 164 s each on 8 vCPUs (AMD EPYC, Intel Xeon).", "one route's r²SCAN+rVV10 relaxations and elastic bands in our DFT code, with starts and steps from PET-MAD, 3 runs (96 atoms): 1,552 to 4,583 s each on 8 vCPUs (Intel Xeon).", "a search for paths with PET-MAD, and its r²SCAN+rVV10 saddles in our DFT code, 2 runs (96 atoms): 1,557 to 2,789 s each on 16 vCPUs (AMD EPYC).", "r²SCAN+rVV10 single points in our DFT code, with a search for lower electronic states and Bader charges (96 atoms): 3,957 s on 8 vCPUs (Intel Xeon).", "the phases, bands and saddle relaxed again in r²SCAN, in our DFT code, with steps from PET-MAD (96 atoms): 8,381 s on 8 vCPUs (AMD EPYC).", "tighter r²SCAN relaxations of the phases in our DFT code (96 atoms): 1,127 s on 8 vCPUs (Intel Xeon).", "r²SCAN single points in our DFT code, with a search for lower electronic states (96 atoms): 1,038 s on 8 vCPUs (AMD EPYC 9755).", "the phases, bands and saddle relaxed again in PBEsol, in our DFT code, with steps from PET-MAD (96 atoms): 7,131 s on 8 vCPUs (Intel Xeon).", "tighter PBEsol relaxations of the phases in our DFT code (96 atoms): 230 s on 8 vCPUs (Intel Xeon).", "PBEsol single points in our DFT code, with a search for lower electronic states (96 atoms): 376 s on 8 vCPUs (AMD EPYC).", "the phases, bands and saddle relaxed again in LDA, in our DFT code, with steps from PET-MAD (96 atoms): 9,760 s on 8 vCPUs (Intel Xeon).", "tighter LDA relaxations of the phases in our DFT code (96 atoms): 221 s on 8 vCPUs (Intel Xeon).", "LDA single points in our DFT code, with a search for lower electronic states (96 atoms): 469 s on 8 vCPUs (AMD EPYC 9755).", "HSE06 single points in our DFT code, with a search for lower electronic states (96 atoms): 91 s on one H100.", "r²SCAN+rVV10 single points in our DFT code, with a search for lower electronic states and Berry phases (96 atoms): 4,139 s on 8 vCPUs (Intel Xeon).", "r²SCAN single points in our DFT code, with a search for lower electronic states and Berry phases (96 atoms): 4,655 s on 8 vCPUs (AMD EPYC 9755).", "PBEsol single points in our DFT code, with a search for lower electronic states and Berry phases (96 atoms): 1,980 s on 8 vCPUs (Intel Xeon).", "LDA single points in our DFT code, with a search for lower electronic states and Berry phases (96 atoms): 1,842 s on 8 vCPUs (AMD EPYC 9755)."]}